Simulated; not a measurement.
{"formula": "Sc2RuZn2", "space_group": "I4/mmm", "property": "Bader charges", "method": {"name": "r²SCAN, with Bader's analysis of the density", "program": "our DFT code", "known_error": "In our tests on over 100 crystals, our DFT code's and VASP's mean charges of an element differed by 0.01 e in the median, and by about 0.3 e at most, in perchlorates, where our DFT code's match a calculation with all the electrons."}, "notes": ["A Bader charge is not an oxidation state: in a salt it's usually smaller, and in an alloy it also counts how the atoms share the space.", "Our own script averages the atoms' charges, and gives any maximum of the density on a bond between two like atoms of a non-metal or metalloid to those atoms.", "Electrons between the atoms, as in an electride, count as an atom's unless the density has a maximum there."], "structure": {"cell": {"a": 3.229, "c": 16.26}, "sites": [["Sc", "4e", 0, 0, 0.4066], ["Ru", "2a", 0, 0, 0], ["Zn", "4e", 0, 0, 0.2103]], "relaxed_in": "r²SCAN", "starting_structure": "a calculated one, made by putting other elements into a structure from the Materials Project or the Crystallography Open Database and relaxing it with the learned potential PET-OMat"}, "values": {"mean_charges_e": {"Sc": 1.48, "Ru": -1.89, "Zn": -0.54}, "mean_basin_volumes_Å3": {"Sc": 11.1, "Ru": 24.8, "Zn": 18.9}}, "ground_state": {"method": "r²SCAN", "program": "our DFT code", "energy_above_hull_meV_per_atom": 44, "magnetic_order": "none"}, "run_times": {"this_property": ["Our DFT code, r²SCAN single point with Bader charges (5 atoms, 1,125 k-points): 13 s on 4 vCPUs (AMD EPYC)."]}}